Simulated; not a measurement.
{"formula": "RhS2Br12", "space_group": "R-3m", "property": "one free layer's structure and bands, and the energy to peel it off the crystal", "method": {"name": "r²SCAN+rVV10", "program": "dft", "known_error": "Layers with moments or a Hubbard U are all but untested against measurement, and in our tests of r²SCAN+rVV10 on others its exfoliation energies lay within the wide scatter of measurements for three crystals and 35% under the one measurement for a fourth, and of gapless layers only graphene has been compared, whose work function it put 0.3 eV too low."}, "notes": ["The layer's values leave out spin–orbit coupling.", "Without a Hubbard U, r²SCAN can turn an insulating oxide or halide with moments into a metal, so the real layer may have a gap.", "The shortest contact between the crystal's layers is S–Br.", "The layer was relaxed with about 14 Å of vacuum between its images, keeping its symmetry, and wasn't tested for distortions or unstable vibrations. Its cell is converged to about 0.3% by its stress, with any steps made between relaxations in fixed cells.", "The space group and the ground state are the bulk crystal's, as are the sizes of the errors in the later notes, though their warnings about the method hold for the layer too."], "caution": "Some of these results are doubtful; see the notes after them.", "values": {"exfoliation_energy_meV_per_Å2": 10.4, "exfoliation_energy_meV_per_atom": 75, "layer_band_gap_eV": 0.0, "layer_states_at_fermi_level_per_eV_per_atom": 0.65, "layer_gap_of_one_spin_eV": 2.28, "layer_work_function_eV": 6.69, "layer_magnetic_order": "ferromagnetic", "layer_net_moment_μB_per_formula_unit": 1.0, "layer_thickness_between_outermost_nuclei_Å": 2.92, "layer_strain_when_freed_percent": -1.3, "layer_spacing_in_the_crystal_Å": 4.76, "shortest_contact_between_layers_Å": 3.11}, "structure": {"free_layer": {"layer_group_in_its_standard_setting": "p-3m1", "cell": {"a": 11.045, "b": 11.045, "gamma": 120.0}, "columns": ["element", "x", "y", "height_Å", "moment_within_its_sphere_μB"], "atoms": [["Rh", 0.0, 0.0, 0.0, 0.47], ["S", 0.6667, 0.3333, -1.057, 0.0], ["S", 0.3333, 0.6667, 1.057, 0.0], ["Br", 0.1037, 0.2074, -1.459, 0.04], ["Br", 0.1037, 0.8963, -1.459, 0.04], ["Br", 0.7926, 0.8963, -1.459, 0.04], ["Br", 0.4541, 0.2271, -0.045, 0.01], ["Br", 0.7729, 0.2271, -0.045, 0.01], ["Br", 0.7729, 0.5459, -0.045, 0.01], ["Br", 0.2271, 0.4541, 0.045, 0.01], ["Br", 0.2271, 0.7729, 0.045, 0.01], ["Br", 0.5459, 0.7729, 0.045, 0.01], ["Br", 0.2074, 0.1037, 1.459, 0.04], ["Br", 0.8963, 0.1037, 1.459, 0.04], ["Br", 0.8963, 0.7926, 1.459, 0.04]], "relaxed_in": "r²SCAN+rVV10"}, "bulk_crystal": {"cell": {"a": 11.194, "c": 14.29}, "sites": [["Rh", "3a", 0, 0, 0], ["S", "6c", 0, 0, 0.2723], ["Br", "18h", 0.1018, 0.8982, 0.104], ["Br", "18h", 0.1052, 0.8948, 0.6591]], "relaxed_in": "r²SCAN+rVV10", "starting_structure": "a calculated one, made by putting other elements into a structure from the Materials Project or the Crystallography Open Database and relaxing it with the learned potential PET-OMat"}}, "ground_state": {"method": "r²SCAN+rVV10", "program": "dft", "energy_above_hull_meV_per_atom": 67, "magnetic_order": "none"}, "notes_on_the_results": {"notes": ["The layer is a half-metal, whose Fermi level lies in the gap of one spin.", "Unlike the crystal, the free layer has moments, from a start with parallel spins, which alone was tried.", "The remaining notes are on the crystal's structure and ground state.", "The ground state's Fermi level lies about 0.3 eV below a gap of about 1.5 eV, with 1 hole between them for every 15 atoms.", "In our runs, under 1% of the halogen-rich crystals that began from a measured structure were metals without moments. So the real crystal may distort, split its valences or take moments, and have a gap, though HSE06 seldom opened one in such a metal's own structure."]}, "run_times": {"this_property": ["r²SCAN+rVV10 single point, 17 runs (15 atoms): from 9 s (25 k-points, spin-polarised, cell with vacuum) to 80 s (350 k-points) on 16 vCPUs, summing to 9.7 min.", "r²SCAN+rVV10 relaxation in a fixed cell, 3 runs (15 atoms, 25 k-points, spin-polarised, cell with vacuum): from 30 s (6 steps) to 67 s (5 steps) on 16 vCPUs (Intel Xeon), summing to 2.2 min.", "r²SCAN+rVV10 single point with band energies, 2 runs (15 atoms, 25 k-points, spin-polarised, cell with vacuum): 53 s (bands at 24 k-points) and 82 s (bands at 46 k-points) on 16 vCPUs (Intel Xeon).", "Together these used 3.8 vCPU-hours."]}}